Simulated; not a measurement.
{"property": "core-level binding energies and their shifts (XPS)", "surface": "bare RuAl(110)", "species": "PH3 (phosphine), adsorbed whole. Its P is bonded to 1 Ru of the surface.", "structure_from": "r²SCAN+rVV10 in our DFT code relaxed it, after a search with a learned potential. It's the lowest structure found in which the adsorbate stays whole, but the search also met a lower product of a reaction. In that functional it lies at -1.90 eV from the clean slab and the free adsorbate.", "series": ["Core levels after adsorption of the hydrides of Si, P, S and Cl on bare RuAl(110), changing the element", "Core levels after adsorption of the hydrides of group 15 on bare RuAl(110), changing the element", "Core levels after adsorption of the compounds MH3 on bare RuAl(110), changing the central atom M", "Core levels after adsorption of PH3 on bare silicides and aluminides, changing the compound"], "slab": "The slab was cut from the bulk crystal, with 4 atomic layers. The lowest 2 are held at the bulk's places. Here its cell has 32 Ru, 32 Al, P and 3 H in all, on 1.00 nm², which makes 1.00 of the added species per nm².", "definition": "A binding energy is the energy that takes one electron out of that atom's core shell, with the other electrons relaxed and the nuclei held, as in the main line of an X-ray photoelectron spectrum (XPS). It counts from the Fermi level. For a shift from a gas, the clean face's work function is added. A shift is this line less the other, so that a positive one is a higher binding energy. Its initial-state part is the change in the depth of the shell's Kohn–Sham level without a hole, and its final-state part is the rest, which is negative where the hole is better screened. Satellites, multiplets and vibrations are left out.", "method": "Plane-wave PAW DFT in VASP 6.6.1, in r²SCAN, RPBE and PBEsol, all on that one structure, with a cutoff of 450 eV, real-space projectors, Gaussian smearing of 0.15 eV, a Γ-centred 3×3 mesh, and the Coulomb kernel cut off across the vacuum. The PAW files are Ru, Al_GW, P_GW and H. Each energy is the difference of two self-consistent total energies, with and without the hole (ΔSCF). The hole is spherical and has no spin, and the rest of the core is frozen. The runs have no spin. The electron goes to the Fermi level. Our own classical correction, for a charge and its mirror image with the calculated dipole, takes out the repulsion of the hole's periodic images. Charges are Bader's, from critic2, and count the hole's own. They're only a rough guide to a shift, since a hole makes its atom's basin swell, and the border between two atoms of one element moves easily. So a species' gain of Bader electrons overstates what the hole draws from the slab, most of all where its atom is bonded to the surface. A bond here is a distance within about 0.4 Å of the sum of two covalent radii.", "scale": "The calculation gives only differences, so each functional is made to match one measured line of each element, which no shift depends on: P 2p3/2 at 137.04 eV in PH3 gas (our estimate from the 136.87 eV of Perry et al., 1974, on a later calibration); Ru 3d5/2 at 280 eV from the Fermi level in ruthenium (as given by the X-Ray Data Booklet); Al 2p3/2 at 72.7 eV from the Fermi level in aluminium (as given by Preobrajenski et al., 2021).", "known_errors": "Our lab check was on faces of metals, clean and with atoms or small molecules. r²SCAN missed 19 measured shifts of the substrate's own top atoms by 0.07 eV on average, or 20% of their mean size (RPBE by 0.06 eV and PBEsol by 0.06 eV), and by 0.1 at most, and had the right sign in 15 of the 15 of 0.2 eV or more. It missed 34 binding energies by 0.20 eV on average, or 0.05% (RPBE by 0.26 eV and PBEsol by 0.27 eV), and by 0.7 at most. In a change of those from one species or surface to another it missed by 0.29 eV, or 23% of the changes' mean size. That met our own marks. It had no case like this one, with such a species on this sort of substrate, so these values' errors may be larger. The scale of Ru and Al is set in a metallic crystal, and carries over to other materials less well. On such scales r²SCAN's binding energies of gases were off from measurements by -0.1 to +0.1 eV for Sn, -1.2 to -0.3 eV for Ti, -1.1 to -0.3 eV for Cr, +0.3 to +0.4 eV for Fe and +0.2 to +0.9 eV for Co (at most 0.3%), and no other element was tested. A distance between such a line and another element's has that error too, and shifts between like compounds should be surer. On the molecules by which we chose the PAW files, r²SCAN's shifts differed on average from those of all-electron PySCF, whose whole core relaxes, by 0.25 eV for P (7%; 6 molecules; 0.10 eV in the final-state part alone), 0.34 eV for Ru (5%; 3 molecules; 0.07 eV in the final-state part alone) and 0.15 eV for Al (6%; 6 molecules; 0.09 eV in the final-state part alone). In tests on Al, Cu or Ru, a line moved by 0.02 eV on average and 0.07 at most with the holes twice as far apart, at the same coverage (6 holes, in PBEsol); by 0.01 eV on average and 0.02 at most with a finer k-mesh (6 holes, in PBEsol); by 0.04 eV on average and 0.14 at most with a cutoff of 600 eV and exact projectors (6 holes, in r²SCAN). At the top of a tall species the holes' distance moved one by 0.11 eV. No thicker slab of a metal was tested. No shift of a surface species from a free molecule was checked against measurements, and such a one also has the error of the face's vacuum level. The lines are for this coverage, and include the field of the species in the other cells. In three PBEsol tests outside metals, a quarter of the coverage moved a line by 0.14 to 0.37 eV, or 14 to 27% of the species' change to the vacuum level. A line also depends on its structure: bonds 0.02 Å shorter moved one molecule's Hf 4f by 0.22 eV.", "substrate": {"about": "Its own lines are of a hole in a supercell of 128 atoms of the bulk crystal, at the slab's calculated lattice. The scales' crystals have lattices of their own, so even a pure metal's line can differ a little from the one that sets its scale.", "binding_energy_eV": {"Ru 3d5/2": {"r²SCAN": 278.67, "RPBE": 278.71, "PBEsol": 278.68}, "Al 2p3/2": {"r²SCAN": 71.62, "RPBE": 71.71, "PBEsol": 71.67}}, "clean_face's_work_function_eV": {"r²SCAN": 4.75, "RPBE": 4.58, "PBEsol": 4.8}, "work_function_with_the_species_in_r²SCAN_eV": 4.3}, "lines": [{"line": "P 2p3/2", "atom": "P1", "which_is": "P in PH3, bonded to 3 H, and to Ru of the surface", "atoms_like_it_with_itself": 1, "bond_lengths_ang": {"H": [1.42, 1.42, 1.42], "surface Ru": [2.28]}, "height_over_the_clean_face's_outermost_heavy_atom_ang": 2.4, "binding_energy_eV": {"r²SCAN": 130.59, "RPBE": 130.58, "PBEsol": 130.53}, "shifts": [{"from": "free PH3's P bonded to 3 H", "eV": {"r²SCAN": -1.71, "RPBE": -1.88, "PBEsol": -1.71}, "initial-state_part_in_r²SCAN_eV": 1.45, "final-state_part_in_r²SCAN_eV": -3.16}], "in_r²SCAN": {"bader_charge_without_and_with_the_hole_e": [1.57, 0.24], "species'_gain_of_bader_electrons_with_the_hole": 0.77, "correction_for_the_hole's_images_already_included_eV": -0.03}}, {"line": "Ru 3d5/2", "atom": "Ru2", "which_is": "surface Ru bonded to 6 Al and 4 Ru, and to P of the species", "atoms_like_it_with_itself": 1, "bond_lengths_ang": {"Al": [2.57, 2.57, 2.57, 2.57, 2.66, 2.66], "Ru": [3.01, 3.01, 3.05, 3.05], "species P": [2.28]}, "height_over_the_clean_face's_outermost_heavy_atom_ang": 0.1, "binding_energy_eV": {"r²SCAN": 278.95, "RPBE": 278.97, "PBEsol": 278.92}, "shifts": [{"from": "the substrate's own line", "eV": {"r²SCAN": 0.28, "RPBE": 0.26, "PBEsol": 0.24}, "initial-state_part_in_r²SCAN_eV": 0.25, "final-state_part_in_r²SCAN_eV": 0.03}], "in_r²SCAN": {"bader_charge_without_and_with_the_hole_e": [-1.74, -1.63], "correction_for_the_hole's_images_already_included_eV": 0.0}}], "agreement_of_the_functionals": {"shifts_whose_sign_they_agree_on": 2, "shifts_whose_sign_they_disagree_on": 0, "their_mean_span": "0.11 eV, or 11% of the shifts' mean size"}, "clean_face's_top_atoms'_binding_energies_in_r²SCAN_eV": ["Ru bonded to 6 Al and 4 Ru, 0.0 Å deep: 278.53", "Ru bonded to 8 Al and 6 Ru, 2.1 Å deep: 278.81"], "structure": {"about": "In Å, with z along the outward normal. The atoms with lines are numbered, and the rest of the species and the slab's nearest atoms follow.", "cell_ang": [[11.907, 0.0, 0.0], [-5.954, 8.42, 0.0], [0.0, 0.0, 20.0]], "atoms": ["P1 0.00 0.00 0.00", "Ru2 0.01 0.01 -2.28", "H 0.98 0.71 0.73", "H -1.12 0.48 0.72", "H 0.13 -1.21 0.72", "Al -1.48 -2.09 -2.40", "Al 1.50 -2.09 -2.40", "Al -1.47 2.10 -2.40", "Al 1.50 2.10 -2.40", "Al -1.47 0.00 -4.49", "Al 1.50 0.00 -4.49", "Ru 3.02 0.00 -2.41", "Ru -3.00 0.01 -2.41", "Ru 0.01 2.11 -4.49", "Ru 0.01 -2.10 -4.49"]}, "run_times": ["the ground state of a slab in VASP, in PBEsol and then RPBE and then r²SCAN (68 atoms): 756 s on 16 vCPUs (AMD EPYC).", "a core hole of a slab in VASP, in PBEsol and then RPBE and then r²SCAN, 2 runs (68 atoms): 670 to 1,132 s each on 16 vCPUs (AMD EPYC, Intel Xeon)."]}